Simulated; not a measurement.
{"formula": "SrBi2Nb2O9", "space_group": "Cmc2_1", "property": "the optical frequencies, with the atoms that move in each", "method": {"name": "lattice dynamics at Γ, starting from the crystal as relaxed in PBE+D3", "program": "our DFT code", "run_in": "PBE+D3", "as_run": ["Our DFT code calculated the vibrations at Γ by perturbation theory in PBE+D3, for the relaxed crystal."], "in_general": "The harmonic frequencies at the zone centre of the primitive cell are calculated in the ground state's own method and magnetic order, for a metal or an insulator. They leave out the longitudinal shift, anharmonicity and the rest of the zone, so they can't show that a crystal is stable. Against 15 or more crystals' measurements, r²SCAN's and HSE06's highest frequency was typically 2 or 3% off, more if soft. Our DFT code gives the force constants, or VASP the forces on displaced atoms, from which our own scripts take them. The scripts impose the crystal's symmetry and the acoustic sum rule, and find the modes."}, "notes": ["Our DFT code calculated the vibrations at Γ by perturbation theory in PBE+D3, for the relaxed crystal."], "structure": {"cell": {"a": 24.898, "b": 5.569, "c": 5.581}, "sites": [["Sr", "4a", 0, 0.2482, 0], ["Bi", "8b", 0.1995, 0.221, 0.0596], ["Nb", "8b", 0.0841, 0.2516, 0.4922], ["O", "4a", 0, 0.302, 0.4583], ["O", "8b", 0.0676, 0.0244, 0.7388], ["O", "8b", 0.0866, 0.4669, 0.1861], ["O", "8b", 0.1575, 0.1807, 0.4604], ["O", "8b", 0.2484, 0.4877, 0.2772]], "relaxed_in": "PBE+D3", "starting_structure": "a calculated one from the Materials Project"}, "values": {"lowest_optical_vibration_at_Γ_in_cm⁻¹": 38, "highest_vibration_at_Γ_without_the_longitudinal_shift_in_cm⁻¹": 861}, "notes_on_the_results": {"notes": ["Optical vibrations at Γ in cm⁻¹, each with the element that has the largest share of its kinetic energy: 38 (56% Bi), 44 (86% Bi), 47 (50% Bi), 49 (50% Bi), 71 (80% Bi), 75 (96% Bi), 79 (85% Bi), 80 (87% Bi), 98 (82% Bi), 101 (59% O), 102 (49% Nb), 104 (60% Nb), 123 (49% O), 125 (58% Bi), 127 (62% O), 134 (68% Sr), 135 (86% Sr), 142 (54% Nb), 144 (80% Bi), 145 (62% O), 149 (73% Sr), 152 (82% Bi), 160 (56% Sr), 162 (80% O), 168 (48% O), 177 (54% Sr), 177 (45% O), 188 (70% O), 200 (77% O), 201 (72% O), 216 (76% O), 218 (90% O), 221 (61% O), 225 (55% O), 233 (86% O), 241 (79% O), 242 (87% O), 251 (92% O), 254 (84% O), 259 (95% O), 263 (92% O), 266 (62% O), 279 (83% O), 300 (95% O), 302 (59% Nb), 302 (94% O), 304 (98% O), 316 (65% O), 318 (65% O), 318 (68% Nb), 320 (97% O), 335 (81% O), 351 (55% Nb), 353 (99% O), 355 (99% O), 380 (98% O), 408 (100% O), 409 (93% O), 412 (89% O), 419 (93% O), 429 (99% O), 430 (90% O), 433 (96% O), 434 (96% O), 435 (91% O), 467 (99% O), 496 (96% O), 520 (97% O), 542 (98% O), 557 (98% O), 557 (98% O), 576 (97% O), 589 (93% O), 622 (86% O), 622 (88% O), 624 (86% O), 632 (86% O), 721 (96% O), 769 (87% O), 860 (99% O), 861 (99% O). In a polar crystal these are the transverse frequencies.", "Each element's frequency in cm⁻¹, if one of its atoms moved in every primitive cell, all in step, with the other atoms held, as a root mean square over sites and directions: Sr 153, Bi 115, Nb 283 and O 420. The root mean square of all the frequencies at Γ, with the three acoustic ones as zero, is 358 cm⁻¹."]}, "run_times": {"this_calculation": ["Our DFT code, PBE+D3 DFPT Γ-point phonons with their ground state (28 atoms, 48 k-points): 41 min on 16 vCPUs (Intel Xeon)."]}}